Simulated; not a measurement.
{"formula": "Mg4Te3S", "space_group": "Pmn2_1", "property": "lattice thermal conductivity", "of": {"temperature_K": 600}, "method": {"name": "the phonons' Boltzmann equation with three-phonon, four-phonon and isotope scattering, and wave-like tunnelling between branches, on forces from r²SCAN+rVV10", "program": "The DFT code, phono3py 4.13 and FourPhonon 1.3, with our own scripts for the force constants", "known_error": "In our tests near 300 K, some in PBEsol, crystals that were too anharmonic for this method or had imaginary modes came out at 0.3 to 4 times the measured value."}, "notes": ["Te and S are ordered here on sites with like surroundings, over which a real sample may mix them at random. The conductivity is the ordered model's. Scattering by disorder is left out, so the disordered alloy's may be several times lower, above all where it mixes unlike masses.", "An element's sites are numbered in the order in which the structure lists them.", "Wavevectors q are in the reciprocal axes of the conventional cell.", "The values leave out spin–orbit coupling.", "The remaining notes are on the crystal's structure and ground state.", "The gap in r²SCAN+rVV10 is typically 20 to 30% too narrow, by our tests.", "With spin–orbit coupling a gap in r²SCAN+rVV10 is usually too narrow, so it needn't be nearer the real one than the gap without."], "caution": "Some of these results are doubtful; see the notes after them.", "values": {"conductivity_W_per_m_K": null}, "structure": {"cell": {"a": 8.837, "b": 7.648, "c": 7.172}, "sites": [["Mg", "2a", 0, 0.1335, 0], ["Mg", "2a", 0, 0.8259, 0.4546], ["Mg", "4b", 0.2308, 0.6783, 0.0009], ["Te", "2a", 0, 0.1581, 0.6114], ["Te", "4b", 0.2481, 0.3301, 0.1127], ["S", "2a", 0, 0.8285, 0.1112]], "relaxed_in": "r²SCAN+rVV10", "starting_structure": "a calculated one from the Alexandria database"}, "ground_state": {"method": "r²SCAN+rVV10", "program": "dft", "energy_above_hull_meV_per_atom": 28, "magnetic_order": "none"}, "notes_on_the_results": {"notes": ["The conductivity isn't settled, since in displacements as large as thermal motion's at 600 K the cubic forces are 30.7% of the harmonic ones, and we trust force constants of the lattice at rest only up to 30%. Its phonons' widths are on average 2.6% of their frequencies. The fitted force constants give no imaginary phonon.", "The solution itself came to 2.92 W/(m K), as a mean over directions. That and the figures below may be far off, and count as no values. In our tests, crystals that were too anharmonic mostly came out at 0.4 to 0.9 times their measured conductivities, but CuI at 4 times. The force constants were fitted to the forces in 86 randomly displaced supercells, with Born charges found by perturbation theory with r²SCAN.", "By direction, the solution came to 2.88 W/(m K) along a, 2.63 along b and 3.24 along c.", "The heat capacity is 1.34 MJ/(m³ K). In displacements as large as classical thermal motion's, the cubic forces are 31% of the harmonic ones. The strongest bonds set that figure, which says little of a loosely held atom. Over all the modes, most of which carry little heat, the phonons' widths are on average 2.6% of their frequencies, and would be 1.5% without four-phonon scattering. Four-phonon collisions make 26% of the scattering of those that carry the heat.", "Half of the heat is carried by phonons below 33 cm⁻¹, and nine tenths below 66, in a spectrum that reaches 355 and whose widest gap runs from 174 to 224. Half is carried by free paths of over 58 nm, in modes that hold 0.82% of the heat capacity. Half is carried by phonons that are faster than 1.8 km/s, and half by those that live longer than 28 ps. These medians follow whichever modes still carry the heat, so more scattering can raise them.", "By frequency, 20% of the heat is carried below 20 cm⁻¹, and from there, in steps of 10 cm⁻¹, the shares are 22, 24, 13, 8, 4, 3 and 2%, with 4% above 90. By branch, counted from the lowest at each wavevector, the first 6 carry 23, 28, 23, 4, 4 and 2%, and the other 42 together 16%.", "These are the 8 modes with the largest shares of the heat on this mesh of 441 wavevectors, each with its number of equivalent wavevectors, its frequency, speed and lifetime, and their joint share: branch 3 at q = (0, 0, 1/9), ×2, 24 cm⁻¹, 4.5 km/s, 82 ps, 3.8%; branch 3 at q = (1/7, 0, 0), ×2, 22 cm⁻¹, 4.0 km/s, 71 ps, 2.8%; branch 3 at q = (1/7, 0, 1/9), ×4, 30 cm⁻¹, 3.9 km/s, 41 ps, 2.7%; branch 3 at q = (0, 1/7, 1/9), ×4, 33 cm⁻¹, 3.9 km/s, 37 ps, 2.6%; branch 3 at q = (1/7, 1/7, 1/9), ×8, 39 cm⁻¹, 3.5 km/s, 26 ps, 2.6%; branch 3 at q = (0, 1/7, 0), ×2, 26 cm⁻¹, 4.0 km/s, 46 ps, 2.2%; branch 2 at q = (1/7, 1/7, 1/9), ×8, 19 cm⁻¹, 2.1 km/s, 64 ps, 2.2%; branch 3 at q = (1/7, 1/7, 0), ×4, 33 cm⁻¹, 3.7 km/s, 33 ps, 2.1%. The modes nearest Γ also stand for the longer waves that the mesh misses, so their shares, and those of the lowest frequencies, depend on the mesh. The four-phonon rates are sampled at random, so the lifetime and share of a mode that is scattered mostly that way can be far off.", "It would be 39% higher without four-phonon scattering, 2% higher with one isotope of each element, and 1% lower by relaxation times, which treat every collision as resisting the flow. Tunnelling between modes gives 5% of it, or 0.13 W/(m K), which is left out of the shares of the heat above. Our own correction for the longest sound waves, which phono3py's mesh samples poorly, gives 13% of the conductivity. In grains of 100 nm, whose walls scatter every phonon, it is 1.78 W/(m K), or 61% as much. Of the heat in those grains, tunnelling aside, half is carried below 40 cm⁻¹ and nine tenths below 78, and the lowest three branches carry 60%. With the bulk crystal's tunnelling, the conductivity within such a grain is 1.78 W/(m K) along a, 1.61 along b and 1.94 along c. Tunnelling isn't calculated again for the mean values without four-phonon scattering, with one isotope of each element and in grains, but is held at 0.13 W/(m K).", "By the fitted force constants, the lowest optical mode at Γ is 42 cm⁻¹, moving the atoms mostly along a, with 85% of its kinetic energy on Te (85% on Te2) and 15% on Mg; and the lowest mode of the waves that double the cell, at q = (0, 1/2, 0), is 30 cm⁻¹, moving the atoms mostly along a, with 79% of its kinetic energy on Te (62% on Te2 and 17% on Te1) and 17% on Mg. Under 40 cm⁻¹ the fit can be off by tens of cm⁻¹, and can hide a weak instability.", "A separate calculation of its harmonic spectrum, by frozen waves, found no imaginary mode at its own wavevectors.", "The remaining notes are on the crystal's structure and ground state.", "Learned potentials relaxed some other structures of this formula and put them higher, and DFT didn't calculate them, so one may still be lower."]}, "run_times": {"this_property": ["Drawing of randomly displaced supercells: 2 s on 4 vCPUs (AMD EPYC).", "r²SCAN+rVV10 single point, 90 runs: from 9 s (64 atoms, 3 k-points) to 60 s (80 atoms, 9 k-points) on 16 vCPUs (AMD EPYC), summing to 33 min.", "r²SCAN DFPT permittivity and Born charges with their ground state (16 atoms, 24 k-points, further k-points of its own for the field's response): 40 s on 16 vCPUs (AMD EPYC).", "phono3py and FourPhonon, phonon Boltzmann transport with three-phonon scattering and randomly sampled four-phonon processes, after a fit of force constants to given forces (16 atoms, 441 three-phonon q-points): 2.8 min on 16 vCPUs (Intel Xeon).", "Together these used 9.8 vCPU-hours."]}}